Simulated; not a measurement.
{"formula": "NH4H2PO3", "space_group": "P2_1/c", "property": "band gap", "method": {"name": "HSE06, without phonons or spin–orbit coupling, but for the values that name the coupling", "program": "dft", "known_error": "In our tests on crystals of molecules or rare-gas atoms, HSE06's gap was 2 to 4.6 eV narrower than our G₀W₀'s and 3.8 narrower than one measured band gap, though 0.3 above one edge of absorption."}, "notes": ["HSE06's band edges were sought on its k-mesh, at points where the ground state's bands lie at or near their edges, and where its own levels pointed to a narrower gap. So a place that symmetry doesn't fix is usually taken from those bands, and is only rough.", "Coordinates of k are in the reciprocal axes of the conventional cell."], "structure": {"cell": {"a": 6.23, "b": 7.864, "c": 8.831, "beta": 121.23}, "sites": [["N", "4e", 0.1032, 0.1299, 0.3815], ["H", "4e", 0.0787, 0.587, 0.1912], ["H", "4e", 0.1292, 0.2428, 0.3341], ["H", "4e", 0.1543, 0.1417, 0.512], ["H", "4e", 0.2174, 0.0404, 0.371], ["H", "4e", 0.3233, 0.7293, 0.9472], ["H", "4e", 0.3275, 0.0643, 0.0958], ["P", "4e", 0.4235, 0.5947, 0.6742], ["O", "4e", 0.2598, 0.7276, 0.5238], ["O", "4e", 0.3026, 0.1032, 0.7678], ["O", "4e", 0.3626, 0.6179, 0.8174]], "relaxed_in": "r²SCAN+rVV10", "starting_structure": "a calculated one from the Materials Project"}, "values": {"band_gap_eV": 8.37, "gap_type": "indirect", "valence_top_at": "zone-boundary point k = (0.5, 0, 0)", "conduction_bottom_at": "near k = (0.03, 0.06, 0.21)", "least_direct_gap_eV": 8.43, "least_direct_gap_at": "near k = (0.03, 0.06, 0.21)", "band_gap_with_spin_orbit_eV": 8.37}, "ground_state": {"method": "r²SCAN+rVV10", "program": "dft", "energy_above_hull_meV_per_atom": 8, "band_gap_eV": 7.17, "magnetic_order": "none"}, "notes_on_the_results": {"notes": ["Spin–orbit coupling doesn't change the gap in r²SCAN on this structure, and so is taken not to change HSE06's."]}, "run_times": {"this_property": ["HSE06 single point with band energies (44 atoms, 20 k-points, bands at 7 k-points): 20 s on 16 vCPUs (AMD EPYC).", "r²SCAN single point (44 atoms, 24 k-points): 11 s on 4 vCPUs (AMD EPYC).", "r²SCAN single point (44 atoms, 120 k-points): 10 s on 16 vCPUs (AMD EPYC).", "r²SCAN single point with band energies, 2 runs (44 atoms, 24 k-points): 7 s (bands at 17 k-points) and 14 s (bands at 88 k-points) on 16 vCPUs (AMD EPYC).", "r²SCAN+SOC single point with band energies (44 atoms, 24 k-points, with a search for the band edges over many further k-points): 15 s on 16 vCPUs (AMD EPYC).", "Together these used 18 vCPU-minutes.", "Of these, the runs added for a study of the band edges with spin–orbit coupling (methods run: r²SCAN, r²SCAN+SOC) used 13 vCPU-minutes.", "A calculation may also rest on runs that weren't added for it."]}}